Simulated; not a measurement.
{"formula": "PrOs4B4", "space_group": "P4_2/n", "property": "Mössbauer parameters", "of": {"nucleus": "189Os"}, "method": {"name": "r²SCAN", "program": "our DFT code", "known_error": "These runs use's own PAW data, which differ from the ground state's."}, "notes": ["The parameters are for atoms at rest. Velocities are for the γ ray of 36.2 keV. The coupling is eQVzz, for the ground level's tabulated quadrupole moment Q of +860 mb (Stone, IAEA, INDC(NDS)-0833, 2021).", "The isomer shift is against a source of ¹⁸⁹Ir, from the density at the nucleus by a straight line that is fitted to the measured shifts of 5 sites. So few sites, none of them in an alloy, make the known error itself unsure, and three of them are complex ions, which we calculated in salts of our own choice. We haven't compared this nucleus's calculated couplings with measured ones. Any hyperfine field from the 4f moments of Pr is left out.", "Spin–orbit coupling is left out, which can move the gradients at and beside Os. In our tests it moved some heavy elements' by next to nothing, and Bi's in Bi₂Se₃ by over half.", "The remaining notes are on the crystal's structure and ground state.", "Pr is calculated as trivalent, with its 4f electrons held in the core, so their moment and levels are left out. Its PAW file is pslibrary's, regenerated with an added f projector that was set by agreement with VASP.", "The ground state's values with spin–orbit coupling are our DFT code's without it, plus the changes that VASP finds in r²SCAN, since our DFT code can't add it with our PAW files that hold 4f electrons in the core."], "values": {"sites": {"Os": {"isomer_shift_mm_per_s": -0.15, "quadrupole_coupling_mm_per_s": 12.51, "Vzz_1e21_V_per_m2": 17.6, "asymmetry": 0.71, "Vzz_axis": "at right angles to c"}}}, "structure": {"origin_choice": 2, "cell": {"a": 7.613, "c": 3.986}, "sites": [["Pr", "2a", 0.25, 0.25, 0.25], ["Os", "8g", 0.1044, 0.6442, 0.1395], ["B", "8g", 0.0314, 0.9145, 0.1406]], "relaxed_in": "r²SCAN", "starting_structure": "a calculated one from the Materials Project"}, "ground_state": {"method": "r²SCAN", "program": "our DFT code", "energy_above_hull_meV_per_atom": 0, "magnetic_order_without_4f_moments": "none"}, "notes_on_the_results": {"notes": ["By Löwdin's projections in our DFT code, Os's d orbitals hold 6.87 electrons, and dxy + dx²−y² − (dxz + dyz)/2 − dz² is −0.18, with z along the axis of Vzz. These counts move charge from anions to cations, so they compare only between sites with like neighbours, and to about 0.03 electron. A positive imbalance makes Vzz more positive, but uneven p orbitals, which aren't counted, often outweigh it."]}, "run_times": {"this_property": ["Our DFT code, r²SCAN single point with electric field gradients (18 atoms, 784 k-points): 63 s on 4 vCPUs (Intel Xeon).", "Our DFT code, r²SCAN single point with electric field gradients on a coarser k-mesh as a check (18 atoms, 400 k-points): 67 s on 4 vCPUs (Intel Xeon).", "Our DFT code, r²SCAN single point (18 atoms, 400 k-points): 15 s on 16 vCPUs (AMD EPYC).", "Together these used 13 vCPU-minutes."]}}